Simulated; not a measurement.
{"property": "adsorption energy", "adsorbate": "ZnMe2", "adsorbate_name": "dimethylzinc", "adsorbate_formula": "C2H6Zn", "surface": "bare β-Ga₂O₃(010)", "series": ["Adsorption of compounds of Zn on bare β-Ga₂O₃(010), changing the ligands", "Adsorption of ZnMe2 on bare oxides, changing the oxide"], "definition": "The energy of the slab with one adsorbate, less those of the relaxed clean slab and the free adsorbate, so that a negative one means binding. It has no zero-point, thermal or spin–orbit term.", "method": "Plane-wave PAW DFT, with a dipole correction and Gaussian smearing of 0.01 eV, extrapolated to none. r²SCAN+rVV10 relaxed the slabs at a cutoff of 570 eV with the Γ point. rev-vdW-DF2, RPBE-D3, HSE06-D3 and ωB97M-V are self-consistent single points on those structures, at 510 eV (570 for ωB97M-V). D3 is the dftd3 library's, with zero damping for RPBE and Becke–Johnson damping for HSE06. The free adsorbate is in a box, at Γ, relaxed from a conformer that the learned potential OrbMol chose. The DFT code's cutoffs are the middle of a smooth edge, and its single points have its search for lower electronic states. The slab's runs have no spin, and that with the adsorbate was tested for a magnetic state.", "slab": "The slab was cut from the bulk crystal, with 6 planes, of which the lowest 2 are held. Its back is bare and relaxed. Its cell has 48 Ga and 72 O, and one adsorbate on one side, which is 0.73 per nm².", "search": "The learned potential PET-MAD with D3 proposed poses from 80 starts and 48 further moves, and a second search proposed other sites for a product. DFT took a few steps in 12 trials, and went on to relax 4. The search was for the whole molecule, and didn't look for its reactions, whose products may lie much lower. Starts were put in contact, so a barrier may lie between the gas and a structure here.", "known_errors": "Against 25 measured energies of small molecules on bare MgO, TiO₂ and ZnO, r²SCAN+rVV10 passed our check. It missed them by 0.12 eV on average (20% of their mean), always binding too strongly, and changes between like cases by 0.08 eV (23%). The other methods' errors in the energies were 9% in rev-vdW-DF2, 17% in RPBE-D3, 24% in HSE06-D3 and 19% in ωB97M-V. None of those adsorbates had Zn, so this case counts as unchecked. In 76 adsorptions of molecules on silicon and, less often, its oxide and nitride, mostly weak ones, the mean differences from our values corrected to CCSD(T) were 8% (0.05 eV) for r²SCAN+rVV10, 10% for rev-vdW-DF2, 12% for ωB97M-V, 15% for RPBE-D3 and 17% for HSE06-D3. In 70 random cases, two searches that were at least as thorough as this one differed by over 0.05 eV in five (by up to 1.2 eV, or about 50%), and in a sixth only one of them found a minimum with the molecule whole. So a lower structure is missed in a few per cent or more. In 25 cases, 1.3 to 2 times the area moved the energy by 0.02 eV on average (1%), and 0.19 at most. In 27 cases on nine crystalline faces, a slab half as thick again moved it by 0.01 eV on average (1%) and 0.08 at most, but on rutile TiO₂(110) the thickness moved it by up to 0.3 eV (12%).", "notes": ["The energies here count from a higher, metastable form."], "adsorption_energy_eV": {"r²SCAN+rVV10": -2.23, "rev-vdW-DF2": -1.56, "RPBE-D3": -1.28, "HSE06-D3": -2.17, "ωB97M-V": -2.12}, "agreement": "The 5 functionals agree on the sign. They span 0.95 eV, or 43% of r²SCAN+rVV10's value.", "lower_product_from_another_start": {"about": "So in r²SCAN+rVV10 the whole adsorbate is at best metastable. The barrier to this wasn't calculated and may be high, and other products may lie lower.", "binding": "It is split into CH3Zn (bonded to the surface's O) and CH3 (bonded to the surface's Ga). Within the adsorbate 1 Zn–C bond opened. Within the slab 1 Ga–O bond opened and 1 Ga–O bond formed.", "energy_from_the_same_zero_eV": {"r²SCAN+rVV10": -3.05, "rev-vdW-DF2": -2.63, "RPBE-D3": -2.49, "HSE06-D3": -3.07, "ωB97M-V": -3.03}}, "log10_of_the_desorption_rate_per_s": {"about": "Only an estimate, which takes the binding energy for the barrier. Its prefactor of 1e16 per second is assumed, and could be off by two or three powers of ten. Each 0.1 eV of error in the energy is about another, and r²SCAN+rVV10 mostly binds too strongly, so the true rate is probably higher, and may lie outside the range. A reaction may come first.", "150 °C": {"r²SCAN+rVV10": -11, "range_over_the_functionals": [-11, 1]}, "300 °C": {"r²SCAN+rVV10": -4, "range_over_the_functionals": [-4, 5]}}, "in_r²SCAN+rVV10": {"geometry": {"about": "A bond here is a distance within 0.4 Å of the sum of two covalent radii, or 0.3 Å with H.", "binding": "Its Zn is bonded to 2 Ga and 2 O of the surface; 2 of its C are each bonded to 1 Ga of the surface.", "bonds_to_the_surface": {"adsorbate Zn (which had bonds to 2 C) to surface Ga (which had bonds to 3 O)": {"ang": [2.41, 2.44], "bond_index_ICOBI": [0.1, 0.07]}, "adsorbate Zn (which had bonds to 2 C) to surface O (which had bonds to 2 Ga)": {"ang": [1.99, 2.1], "bond_index_ICOBI": [0.18, 0.13]}, "adsorbate C (which had bonds to 3 H and 1 Zn) to surface Ga (which had bonds to 3 O)": {"ang": [2.1, 2.21], "bond_index_ICOBI": [0.65, 0.53]}}, "height_of_its_lowest_Zn_over_the_outermost_O_ang": 1.16, "its_most_changed_bonds_free_and_adsorbed_ang": {"Zn–C": [[1.914, 2.167], [1.914, 2.076]], "C–H": [[1.092, 1.111], [1.092, 1.098], [1.092, 1.089], [1.092, 1.095]]}, "angles_free_and_adsorbed_deg": {"at its bonded Zn": [[180.0], [141.5]]}, "largest_move_in_the_slab_but_for_H_ang": {"Ga": 0.5}, "shortest_distance_to_its_periodic_images_ang": 6.0}, "parts_of_the_energy_eV": {"straining_the_slab": 1.2, "straining_the_adsorbate": 1.77, "between_its_periodic_images_without_the_slab": 0.0, "joining_the_two_in_those_shapes": -5.2}, "rVV10's_term_within_the_whole_eV": -0.39, "bader_charges_e": {"net_on_the_adsorbate's_atoms": 0.32, "at_its_closest_bonds_before_and_after": {"adsorbate Zn (which had bonds to 2 C)": [0.8, 1.13], "surface O (which had bonds to 2 Ga)": [-1.24, -1.3], "adsorbate C (which had bonds to 3 H and 1 Zn)": [-0.37, -0.52], "surface Ga (which had bonds to 3 O)": [1.85, 1.81]}}, "dipole_of_the_free_adsorbate_debye": 0.0, "shift_of_the_vacuum_level_on_adsorption_eV": -0.86, "other_relaxed_structures": [{"binding": "Its Zn is bonded to 2 O of the surface; 2 of its C are each bonded to 1 Ga of the surface.", "closest_bonds": ["adsorbate Zn (which had bonds to 2 C) to surface O (which had bonds to 2 Ga), 1.92 Å", "adsorbate Zn (which had bonds to 2 C) to surface O (which had bonds to 2 Ga), 1.93 Å"], "energy_from_the_same_zero_eV": -2.0}], "structure": {"about": "In Å, from the slab's nearest atom, with z along the outward normal.", "cell_ang": [[11.595, 0.0, 0.0], [-2.913, 11.854, 0.0], [0.0, 0.0, 29.0]], "adsorbate": ["Zn 0.11 -1.64 1.12", "C 2.03 -2.03 1.81", "H 1.93 -1.06 2.31", "H 3.06 -2.00 1.44", "H 2.00 -2.83 2.55", "C -1.94 -1.49 1.81", "H -2.51 -0.68 2.27", "H -2.56 -2.37 1.67", "H -1.25 -1.79 2.63"], "nearest_atoms_of_the_slab": ["O 0.00 0.00 0.00", "Ga -1.75 -0.59 -0.08", "O -0.10 -3.43 0.06", "Ga 1.65 -2.99 -0.14", "O -2.82 -4.05 -0.01", "O 3.03 -4.12 -0.09", "O -3.11 0.57 -0.12", "Ga 4.28 -0.27 -0.43", "Ga -4.37 -3.25 -0.44", "O 2.72 0.53 -0.02", "O 1.56 -1.80 -1.57", "O -1.65 -1.72 -1.56", "O 4.19 -1.70 -1.58", "Ga 1.17 0.10 -1.47", "O 5.62 -3.75 -0.03", "Ga -1.24 -3.61 -1.43", "Ga 4.47 -3.66 -1.50", "O -4.30 -1.83 -1.59", "O 5.88 0.23 -0.04"]}}, "orbital_levels_from_the_vacuum_eV": {"about": "A thin slab's edges differ from a thick crystal's, and may be those of either face. An empty level within 1.2 eV of the vacuum is left out.", "r²SCAN+rVV10": {"clean_slab_over_the_whole_zone": {"highest_filled": -6.41, "lowest_empty": -4.49}, "free_adsorbate": {"highest_filled": -6.28}, "with_the_adsorbate_on_the_mesh": {"highest_filled": -5.55, "lowest_empty": -3.58, "shares_of_those_on_the_adsorbate": [0.0, 0.03]}}, "HSE06": {"clean_slab_over_the_whole_zone": {"highest_filled": -7.19, "lowest_empty": -4.08}, "free_adsorbate": {"highest_filled": -6.83}, "with_the_adsorbate_on_the_mesh": {"highest_filled": -6.35, "lowest_empty": -3.19, "shares_of_those_on_the_adsorbate": [0.0, 0.03]}}}, "runs_below": "They are those on the slab with its adsorbate, and any that ran out of memory. The references' had like inputs, and are left out with their warnings. The first steps were stopped after six on purpose, which the DFT code can call a failure.", "run_times": ["search for poses with the learned potential PET-MAD-S 1.6.0 and D3 (129 atoms): 1,256 s on 16 vCPUs (AMD EPYC).", "r²SCAN+rVV10 first steps from several poses in the DFT code, 4 runs (129 atoms): 107 to 531 s each on 8 vCPUs (AMD EPYC, Intel Xeon).", "r²SCAN+rVV10 relaxation, 4 runs (129 atoms): 144 to 538 s each on 8 vCPUs (Intel Xeon).", "relaxations with a learned potential, and not DFT (129 atoms): 30 s on one shared H100.", "r²SCAN+rVV10 single point, 3 runs (129 atoms): 146 to 351 s each on 8 vCPUs (AMD EPYC, Intel Xeon).", "rev-vdW-DF2 and RPBE single points, 2 runs (129 atoms): 49 to 125 s each on 8 vCPUs (AMD EPYC, Intel Xeon).", "HSE06 single point, 2 runs (129 atoms): 629 to 882 s each on 8 vCPUs (Intel Xeon).", "run in the DFT code that needed more memory, 2 runs: 483 to 903 s each on 8 vCPUs (AMD EPYC, Intel Xeon).", "ωB97M-V single point, 2 runs (129 atoms): 660 to 1,030 s each on 16 vCPUs (AMD EPYC)."]}